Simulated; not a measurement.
{"formula": "NiS", "space_group": "R3m", "property": "electric field gradients and quadrupole couplings", "method": {"name": "r²SCAN", "program": "our DFT code", "known_error": "In our tests on 74 crystals, none a known magnet or with a U, 83 quadrupole couplings lay typically 10% from the measured ones, but small ones can be far off, and in four salts with nearly degenerate d orbitals Fe's Mössbauer splittings were mostly 1.6 to 3 times too large."}, "notes": ["The gradients are for atoms at rest. Vzz is the tensor's principal value of largest size. A coupling is the size of eQVzz/h, for the isotope's tabulated quadrupole moment Q (Stone, IAEA, INDC(NDS)-0833, 2021).", "The gradient at Ni is less sure than the known error says. In our repeats of gradients over 0.3 × 10²¹ V/m² that passed our other checks, our DFT code's and VASP's sizes differed by over a quarter at 17 of 48 sites of Ni and 12 of 44 of Ir, against 4% of all others.", "The gradients are those of the magnetic state, whose order, uneven filling of the orbitals or slight distortion can give a site a gradient or an asymmetry that the structure's symmetry forbids. Where it makes a site's atoms differ, the largest is given. An NQR line leaves out the hyperfine field of that order, which would split it.", "The remaining notes are on the crystal's structure and ground state.", "A real form can lie above another if it is made at high pressure or temperature. DFT can also misrank two forms, as r²SCAN puts rutile above anatase, and hcp Co above bcc.", "Without a U, r²SCAN can turn an insulating sulfide or selenide with moments into a metal, as r²SCAN did GaV₄S₈ in our tests, though most such metals had no gap in HSE06 either."], "caution": "Some of these results are doubtful; see the notes after them.", "values": {"sites": {"Ni": {"Vzz_1e21_V_per_m2": -5.7, "asymmetry": 0.09, "isotope": "61Ni", "quadrupole_coupling_size_MHz": 22.3, "highest_NQR_line_MHz": 11.2}, "S": {"Vzz_1e21_V_per_m2": 0.59, "asymmetry": 0.26, "Vzz_axis": "at 60° to its shortest bond (to Ni)", "isotope": "33S", "quadrupole_coupling_size_MHz": 0.982, "highest_NQR_line_MHz": 0.496}}}, "structure": {"cell": {"a": 9.562, "c": 3.153}, "sites": [["Ni", "9b", 0.0874, 0.9126, 0], ["S", "9b", 0.2213, 0.7787, 0.1419]], "relaxed_in": "r²SCAN", "starting_structure": "a measured one from the Crystallography Open Database"}, "ground_state": {"method": "r²SCAN", "program": "our DFT code", "energy_above_hull_meV_per_atom": 32, "magnetic_order": "antiferromagnetic"}, "notes_on_the_results": {"notes": ["At S, a coarser mesh of k-points changes the gradient by 23%.", "By Löwdin's projections, S's p orbital along the axis of Vzz holds 1.54 electrons, and the two across it 1.55 each on average. These counts move charge from anions to cations, so they compare only between sites with like neighbours, and to about 0.03 electron. So small an imbalance says little about the gradient.", "At Ni, a coarser mesh of k-points may change the gradient by up to a quarter, or by 0.04 × 10²¹ V/m² where it is small.", "The remaining notes are on the crystal's structure and ground state.", "The crystal lies 32 meV per atom above another structure of this formula, a measured one (COD 9009240) in space group P6_3/mmc.", "DFT often gives a metal weak moments that the real one lacks, so this one's may not be real."]}, "run_times": {"this_property": ["Our DFT code, r²SCAN single point with electric field gradients, 2 runs (12 atoms, spin-polarised): 80 s (9×9×9 k-mesh) and 1.7 min (11×11×11 k-mesh) on 16 vCPUs (AMD EPYC).", "Our DFT code, r²SCAN single point (12 atoms, 640 k-points, spin-polarised): 55 s on 16 vCPUs (AMD EPYC).", "Together these used 64 vCPU-minutes."]}}